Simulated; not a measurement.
{"formula": "SrRhGe2Si", "space_group": "I4mm", "property": "optical response and colour of a metal", "method": {"name": "r²SCAN", "program": "dft", "known_error": "In our tests on 21 metals, its reflectance near 633 nm missed the measured one by 4 percentage points in the median, but by 19 to 28 in copper, TiN and AuAl₂, and in an earlier test by 38 in VN."}, "notes": ["The spectrum is that of independent particles, without local fields or spin–orbit coupling. The free electrons' damping isn't calculated, but taken as 0.1 eV. The transitions between bands are smeared by 0.1 eV, and their lifetimes, which would smooth peaks and dips, are left out.", "A reflectance is a flat surface's at normal incidence, and the colour is that of its mirror reflection in daylight. They and ε are means over polarisations. The film is free-standing and has that mean ε, and the sunlight is AM1.5G. The sphere is far smaller than the wavelength, and a value for a range is a mean over photon energy. The dip is the lowest clear local minimum from 390 to 750 nm, and its place is only rough.", "The lowest plasmon is taken as the first energy at which ε₁ rises through zero with an ε₂ under 2, or under 5 if that zero is sharp. The strongest peak of energy loss can lie far higher. Over 8 eV ε₁ often grazes zero, so the plasmon can be many eV wide, and another zero could have counted. Its energy hasn't been tested against measurement."], "structure": {"cell": {"a": 4.423, "c": 9.934}, "sites": [["Sr", "2a", 0, 0, 0], ["Rh", "2a", 0, 0, 0.3584], ["Ge", "4b", 0, 0.5, 0.2463], ["Si", "2a", 0, 0, 0.5936]], "relaxed_in": "r²SCAN", "starting_structure": "a calculated one from the Open Quantum Materials Database"}, "values": {"unscreened_plasma_energy_of_free_electrons_eV": 4.52, "least_unscreened_plasma_energy_over_polarisations_eV": 4.26, "polarisation_of_plasmon_and_onset": "along c", "lowest_plasmon_eV": 15.22, "interband_onset_eV": null, "reflectance_percent": {"450 nm": 42, "550 nm": 52, "633 nm": 64, "650 nm": 66}, "permittivity_at_633_nm": {"ε1": -9.1, "ε2": 13}, "dip_in_reflectance": {"wavelength_nm": 490, "reflectance_percent": 39}, "interband_ε2": {"0.5 eV": 49, "0.75 eV": 57, "1 eV": 44, "1.25 eV": 49, "1.5 eV": 28, "2 eV": 12, "3 eV": 14, "5 eV": 7.4}, "plasmonic_quality_−ε1/ε2_at_633_nm": 0.72, "colour_CIELAB": {"L*": 77, "a*": 9, "b*": 11, "C*": 15}, "sunlight_absorbed_by_an_opaque_piece_percent": 38, "daylight_through_a_10_nm_film_percent": 39, "width_of_hyperbolic_range_eV": 0.0, "absorption_of_a_small_sphere_in_water_um2_per_um3": {"400 to 700 nm": 19, "700 to 1350 nm": 4.1}, "mean_interband_ε2_from_800_to_2500_nm": 47}, "ground_state": {"method": "r²SCAN", "program": "dft", "energy_above_hull_meV_per_atom": 88, "magnetic_order": "none"}, "notes_on_the_results": {"notes": ["The free electrons' plasma energy is 4.52 eV (4.3 across c and 5.0 along c). The plasmon is given for light polarised along c, where the crystal conducts best. That polarisation's ε₁ first rises through zero at 2.33 eV, but with an ε₂ of 10 that is too damped to count as a plasmon. The lowest zero that is sharp, or has little loss, is the plasmon at 15.22 eV.", "Up to 8 eV, the mean ε₂ of the transitions between bands has local peaks of 64 at 0.6 eV and 15 at 3.1 eV. For light polarised along c, the ε₂ of the transitions between bands is already over 1 at 0.3 eV, the lowest energy that is looked at, so no onset is given. A clear window, in which it stays under 1 just above the plasmon, is looked for only where the plasmon lies under 5 eV.", "At 633 nm, by axis, ε is −12 + 12i across c and −3.3 + 13i along c. Depending on the polarisation, it reflects 70% across c and 53% along c, a contrast of 17 points.", "Between 0.5 and 5 eV, a small sphere of it in water absorbs with its most prominent peak at 2.33 eV, where its cross-section for each volume is 28 μm² per μm³ and ε is −3.0 + 8.2i for the polarisation that absorbs most. By 5 eV that cross-section has risen further, to 72. The sphere's plasmon needs ε₁ near −3.5 and a small ε₂.", "From 3.11 eV to 3.73 eV, ε₁ is negative for one polarisation and positive for another, and that is the widest of several such stretches. But to count as hyperbolic it has to be larger in size than ε₂ in both, and no such range is 0.05 eV wide. Within that stretch it comes nearest at 3.20 eV, where ε is −1.7 + 15i across c and 1.4 + 14i along c."]}, "run_times": {"this_property": ["r²SCAN single point with independent-particle optics (5 atoms, 600 k-points, 70 bands, k·p interpolation between the k-points): 34 s on 4 vCPUs (AMD EPYC)."]}}